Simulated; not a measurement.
{"subject": "Diffusion of one Sn adatom on monolayer h-BN", "series": ["Adatoms on monolayer h-BN, in which the adatom changes", "Sn adatoms on free-standing monolayers, in which the monolayer changes"], "substrate": "The cell has B₂₅N₂₅ and one adatom, in 12.50 × 12.50 Å at 60°, and is 15.5 Å high. The sheet is free-standing, with no atom held, and its unstrained r²SCAN+rVV10 lattice constant is 2.499 Å. The clean slab was relaxed in each semilocal method, also from one random shake, which found nothing lower by over 0.02 eV.", "method": {"r²SCAN+rVV10": "Plane-wave PAW in the DFT code, with a cutoff of 510 eV (the middle of a smooth one), 2 × 2 k-points centred on Γ, Gaussian smearing of 0.01 eV extrapolated to zero, and a dipole correction. Spin is collinear, with a free moment. Each site and saddle is converged to 0.03 eV/Å on DFT's own forces, and each saddle's DFT curvature along its path is negative or nearly zero, unless a doubt says otherwise. Forces had an SCF tolerance of 1e-6 eV an atom, which is looser than the default. Each energy had the default, and the program's search for lower electronic states.", "rev-vdW-DF2": "Converged in the same way at its own lattice constant (+0.4%), with a cutoff of 510 eV. Its points began at r²SCAN+rVV10's, and it had no search of its own for other sites or paths.", "PBEsol": "Converged in the same way at its own lattice constant (+0.2%), with a cutoff of 510 eV. Its points began at r²SCAN+rVV10's, and it had no search of its own for other sites or paths.", "HSE06+D3(BJ)": "Single points on r²SCAN+rVV10's structures, at 510 eV, with the search for lower electronic states. D3 has its published weights, under which its coefficients can jump along a path, so the barriers are HSE06's without it. Only each route's highest saddle was repeated.", "search": "The learned potential PET-MAD-S v1.6.0 and then PET-OMat-S v1.0.0 and then PET-OMAD-S v1.0.0, corrected to this case's 79 r²SCAN+rVV10 points, proposed the structures. From 6 unlike places it found 1 site and traced 1 path between sites. Exchange with the surface's atoms isn't covered. Every energy here is DFT's, but which sites a saddle joins, and the stability of each point in other directions, rest on that corrected potential.", "left_out": "The energies have no zero-point or thermal part, and no spin–orbit coupling. The cell is neutral, and the surface has no defects but those named."}, "known_errors": ["Against 87 measured barriers on flat faces, mostly of metals, r²SCAN+rVV10's median error is 26% (0.08 eV), more often too high than too low, which misses our mark of 20%. Between cases that share an adatom or a substrate and differ by over 0.1 eV, it has the right order in 169 of 186 pairs, with a mean error of 47% of the mean difference. The measurements have errors too, and those of different laboratories sometimes differ severalfold. Only 9 of them aren't on metals (Ge(001), Si(001), TiO2(110), graphene), and there the median error is 31% (0.09 eV), or 26% in PBEsol.", "Against 26 measured adsorption energies of metal atoms, nearly all on metals, r²SCAN+rVV10's median error is 26% (0.53 eV; always guessing the measured median gives 15%), and it binds too strongly in 21. That misses our mark of 10%.", "A harder search from other starts, begun on another potential, was made for 10 random cases of this sort. It changed 1 of 8 barriers by over 0.03 eV (+0.03 eV), and 1 more had a value in only one of the searches. Rearranged structures are only met by chance, and it met one over 0.1 eV below the usual search's lowest in none of those cases. In one its lowest site was 0.4 eV (15%) higher.", "In 5 random cases on sheets, a wider cell changed barriers by a mean of 0.01 eV (2% of their mean size) and at most 0.02 eV, and adsorption energies by a mean of 0.03 eV (1% of their mean size) and at most 0.08 eV. In 1 case the larger cell gave no barrier."], "meanings": "An adsorption energy is from the clean slab and the free atom, and is negative where the atom binds. A barrier for hopping is the highest saddle on the lowest route that was found from the adatom's lowest site to a copy of it, less that site's energy. A structure counts as rearranged, and not as a site, if an atom of the slab has left its place, or if the adatom lies over 2 Å below where it would touch the slab from above (by covalent radii).", "energies_eV": {"barrier for hopping, in the easiest direction": {"r²SCAN+rVV10": 0.205, "rev-vdW-DF2": 0.195, "PBEsol": 0.263, "HSE06": 0.163}, "adsorption energy": {"r²SCAN+rVV10": -0.553, "rev-vdW-DF2": -0.518, "PBEsol": -0.49, "HSE06+D3(BJ)": -0.587}}, "agreement_between_methods": ["The barrier for hopping spans 0.100 eV among these 4 methods, or 48% of their mean size.", "The adsorption energy spans 0.097 eV among these 4 methods, or 18% of their mean size.", "They agree on the sign of each energy that more than one of them gives."], "rates_per_second": {"about": "At 25, 100, 250 and 400 °C, for crossing one copy of that saddle from the site that its barrier counts from, by transition-state theory with no tunnelling or recrossing. Every method takes r²SCAN+rVV10's prefactors, which treat the adatom alone, on a held slab, as a quantum harmonic oscillator. The prefactors haven't been checked against measurements, and an error of 0.1 eV in a barrier changes a rate 49-fold at 25 °C and 5.6-fold at 400 °C.", "hopping, in the easiest direction": {"prefactor": "2.9e12, 2.9e12, 2.9e12, 2.9e12 (from vibrations of 1.0, 1.0 and 2.2 THz at the site, and 0.5 and 1.5 THz across the saddle)", "note": "The barrier is under 3 kT from 400 °C in HSE06. The motion is then no longer by separate hops, and the rate is only a scale.", "r²SCAN+rVV10": "9.8e8, 4.9e9, 3.0e10, 8.4e10", "rev-vdW-DF2": "1.5e9, 6.7e9, 3.8e10, 9.9e10", "PBEsol": "1.0e8, 8.0e8, 8.4e9, 3.1e10", "HSE06": "5.0e9, 1.8e10, 7.7e10, 1.7e11", "fastest_over_slowest": "49, 22, 9.2, 5.6"}}, "routes_in_r²SCAN+rVV10": {"barrier for hopping, in the easiest direction": "Routes of this height span the whole plane. On the corrected potential one of them has 1 move, of 2.5 Å, and advances by (1.2, 2.2) Å."}, "sites_and_saddles_in_r²SCAN+rVV10": {"lowest site": {"place": "the site above N", "nearest_neighbours_A": "1 N at 2.64, 3 B at 3.11", "height_over_the_clean_slab's_outermost_atom_A": 2.83, "most_displaced_atom_of_the_slab": "N, by 0.18 Å", "adatom's_Bader_charge_e": 0.03, "adatom's_Hirshfeld_moment_muB": 1.67, "cell's_moment_muB": 2.0, "highest_filled_and_lowest_empty_level_at_the_sampled_k_points_from_the_vacuum_eV": {"r²SCAN+rVV10": [-4.13, -2.49], "HSE06+D3(BJ)": [-4.33, -2.23]}, "atoms_around_the_adatom_A": "Sn 0.00 0.00 0.00; N 0.00 0.00 -2.64; B 1.26 -0.73 -2.75; B 0.00 1.46 -2.75; B -1.26 -0.73 -2.75; N -2.50 0.00 -2.81; N 2.50 0.00 -2.81; N 1.25 -2.17 -2.81; N 1.25 2.17 -2.81; N -1.25 -2.17 -2.81; N -1.25 2.17 -2.81; B 0.00 -2.89 -2.82; B -2.50 1.44 -2.82; B 2.50 1.44 -2.82"}, "saddle of the hop": {"energy_over_the_lowest_site_eV": 0.205, "place": "0.6 Å from a hexagon's centre", "nearest_neighbours_A": "1 B at 3.15, 2 N at 3.26, 2 B at 3.54", "height_over_the_clean_slab's_outermost_atom_A": 3.01, "most_displaced_atom_of_the_slab": "N, by 0.05 Å", "adatom's_Bader_charge_e": 0.02, "adatom's_Hirshfeld_moment_muB": 1.78, "cell's_moment_muB": 2.0, "highest_filled_and_lowest_empty_level_at_the_sampled_k_points_from_the_vacuum_eV": {"r²SCAN+rVV10": [-4.11, -3.32], "HSE06+D3(BJ)": [-4.31, -3.01]}, "adatom's_rough_share_of_the_motion_along_the_path": 0.77, "atoms_around_the_adatom_A": "Sn 0.00 0.00 0.00; B -0.70 0.41 -3.04; N 0.55 1.12 -3.01; N -0.70 -1.04 -3.01; B 1.81 0.40 -3.02; B 0.56 -1.77 -3.02; N 1.80 -1.04 -3.04; N -1.95 1.13 -3.06; B 0.55 2.57 -3.00; B -1.95 -1.76 -3.00"}}, "clean_surface": {"band_edges_on_a_Γ_centred_3x3_mesh_from_the_vacuum_eV": {"r²SCAN+rVV10": [-6.04, -0.84], "HSE06+D3(BJ)": [-6.57, -0.9]}, "the_same_at_the_k_points_of_the_adatom's_runs,_which_can_miss_the_edges": {"r²SCAN+rVV10": [-6.23, -0.84], "HSE06+D3(BJ)": [-6.77, -0.9]}}, "free_atom": {"moment_muB": {"r²SCAN+rVV10": 2.0, "rev-vdW-DF2": 2.0, "PBEsol": 2.0, "HSE06+D3(BJ)": 2.0}, "has_fractional_occupations_in": ["rev-vdW-DF2", "PBEsol"]}, "run_times": ["r²SCAN+rVV10 scan of a sheet's lattice constant in the DFT code (2 atoms): 7 s on 8 vCPUs (AMD EPYC).", "r²SCAN+rVV10 relaxation of a clean slab (50 atoms): 38 s on 16 vCPUs (AMD EPYC).", "search for sites and paths on the learned potential PET-MAD-S v1.6.0 (51 atoms): 52 s on 8 vCPUs (AMD EPYC).", "r²SCAN+rVV10 single points that steer the search in the DFT code, 6 runs (51 atoms): 10 to 24 s each on one H100.", "search for sites and paths on the learned potential PET-OMat-S v1.0.0, corrected to the DFT points so far, 2 runs (51 atoms): 291 to 317 s each on 8 vCPUs (Intel Xeon).", "r²SCAN+rVV10 points that settle a minimum, and its search for lower states, in the DFT code, 3 runs (51 atoms): 31 to 75 s each on one H100.", "r²SCAN+rVV10 points that settle a saddle, and its search for lower states, in the DFT code, 5 runs (51 atoms): 53 to 193 s each on one H100.", "search for sites and paths on the learned potential PET-OMAD-S v1.0.0, corrected to the DFT points so far, 4 runs (51 atoms): 136 to 389 s each on 8 vCPUs (AMD EPYC, Intel Xeon).", "r²SCAN+rVV10 single point of a clean slab, with the search for lower states, in the DFT code (50 atoms): 35 s on 16 vCPUs (AMD EPYC).", "r²SCAN+rVV10 states of a free atom in the DFT code (1 atoms): 259 s on 8 vCPUs (AMD EPYC).", "r²SCAN+rVV10 single point of a clean slab, for its band edges, in the DFT code (50 atoms): 6 s on one H200.", "r²SCAN+rVV10 single points for the adatom's vibrations in the DFT code, 2 runs (51 atoms): 18 to 32 s each on one H100.", "rev-vdW-DF2 scan of a sheet's lattice constant in the DFT code (2 atoms): 8 s on 8 vCPUs (AMD EPYC).", "rev-vdW-DF2 relaxation of a clean slab, 2 runs (50 atoms): 7 to 60 s each on 16 vCPUs (AMD EPYC).", "rev-vdW-DF2 single point of a clean slab, with the search for lower states, in the DFT code (50 atoms): 23 s on 16 vCPUs (AMD EPYC).", "rev-vdW-DF2 states of a free atom in the DFT code (1 atoms): 86 s on 8 vCPUs (AMD EPYC).", "rev-vdW-DF2 points that settle a saddle, and its search for lower states, in the DFT code (51 atoms): 111 s on one H100.", "rev-vdW-DF2 points that settle a minimum, and its search for lower states, in the DFT code (51 atoms): 25 s on one H100.", "PBEsol scan of a sheet's lattice constant in the DFT code (2 atoms): 7 s on 8 vCPUs (AMD EPYC).", "PBEsol relaxation of a clean slab, 2 runs (50 atoms): 7 to 28 s each on 16 vCPUs (AMD EPYC).", "PBEsol single point of a clean slab, with the search for lower states, in the DFT code (50 atoms): 20 s on 16 vCPUs (AMD EPYC).", "PBEsol states of a free atom in the DFT code (1 atoms): 78 s on 8 vCPUs (AMD EPYC).", "PBEsol points that settle a saddle, and its search for lower states, in the DFT code (51 atoms): 75 s on one H100.", "PBEsol points that settle a minimum, and its search for lower states, in the DFT code (51 atoms): 29 s on one H100.", "HSE06+D3(BJ) single point of a clean slab, with the search for lower states, in the DFT code (50 atoms): 27 s on one H200.", "HSE06+D3(BJ) states of a free atom in the DFT code (1 atoms): 126 s on 8 vCPUs (AMD EPYC).", "HSE06+D3(BJ) single point of a clean slab, for its band edges, in the DFT code (50 atoms): 14 s on one H200.", "HSE06+D3(BJ) single points, with the search for lower states, in the DFT code (51 atoms): 39 s on one H100."]}